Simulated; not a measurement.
{"formula": "Bi25FeO39", "space_group": "P1", "property": "effective masses", "method": {"name": "r²SCAN+U without spin–orbit coupling or phonons, as the bare bands' conductivity masses, averaged over each edge's carriers at 300 K", "program": "The DFT code and BoltzTraP2 26.3.1"}, "notes": ["A carrier's mass is the harmonic mean over directions.", "The distance to the next band is the least at one k-point, among the states within 0.1 eV of the edge.", "A density-of-states mass is that of one band with both spins which would hold as many carriers.", "Spin–orbit coupling on its heavy atoms can change the masses markedly.", "The moments are held in their order, which a real crystal may have lost at 300 K. Another order, even of nearly the same energy, can halve or double a heavy mass.", "The calculated cell is nearly 2 copies of a smaller one. That folds the bands, so the next band can be the same one, brought from another wavevector.", "These masses can depend strongly on the U, and with the same U two codes differed by a quarter in one of our tests. Real carriers in such a crystal may hop as small polarons, which are left out.", "The remaining notes are on the crystal's structure and ground state.", "In our tests on oxides, the gap in r²SCAN with a U missed measured ones by 0.5 eV on average, and was about as often too wide as too narrow.", "With spin–orbit coupling a gap in r²SCAN+U is usually too narrow, so it needn't be nearer the real one than the gap without.", "r²SCAN+U can choose the wrong magnetic order, or give one to a crystal that really has none."], "caution": "Some of these results are doubtful; see the notes after them.", "structure": {"cell": {"a": 8.887, "b": 8.921, "c": 14.414, "alpha": 90.49, "beta": 90.36, "gamma": 109.79}, "sites": [["Bi", "1a", 0, 0, 0], ["Bi", "1a", -0.01, 0.3261, 0.5183], ["Bi", "1a", 0.0308, 0.6729, 0.6738], ["Bi", "1a", 0.0937, 0.623, 0.9246], ["Bi", "1a", 0.1634, 0.8282, 0.1888], ["Bi", "1a", 0.2047, 0.1939, 0.3291], ["Bi", "1a", 0.2453, 0.0738, 0.5764], ["Bi", "1a", 0.2569, 0.7327, 0.4355], ["Bi", "1a", 0.2846, 0.4204, 0.7581], ["Bi", "1a", 0.3454, 0.046, 0.8391], ["Bi", "1a", 0.3504, 0.3796, 0.0089], ["Bi", "1a", 0.4433, 0.5926, 0.2379], ["Bi", "1a", 0.49, 0.828, 0.6708], ["Bi", "1a", 0.4946, 0.4812, 0.5019], ["Bi", "1a", 0.5026, 0.8368, 0.0179], ["Bi", "1a", 0.541, 0.185, 0.1676], ["Bi", "1a", 0.5926, 0.12, 0.4165], ["Bi", "1a", 0.6538, 0.3269, 0.6891], ["Bi", "1a", 0.7099, 0.6761, 0.851], ["Bi", "1a", 0.7538, 0.2558, 0.9381], ["Bi", "1a", 0.798, 0.929, 0.2475], ["Bi", "1a", 0.8203, 0.866, 0.51], ["Bi", "1a", 0.843, 0.5467, 0.3376], ["Bi", "1a", 0.9153, 0.0823, 0.7454], ["Bi", "1a", 0.9971, 0.359, 0.1577], ["Fe", "1a", 0.7666, 0.6034, 0.0903], ["O", "1a", 0.0087, 0.1048, 0.2117], ["O", "1a", 0.0164, 0.6071, 0.4571], ["O", "1a", 0.0899, 0.316, 0.033], ["O", "1a", 0.1557, 1.0016, 0.7071], ["O", "1a", 0.1839, 0.6657, 0.7817], ["O", "1a", 0.1971, 0.1483, 0.9043], ["O", "1a", 0.2109, 0.6628, 0.2732], ["O", "1a", 0.2584, 0.7218, 0.5933], ["O", "1a", 0.2652, 0.8315, 0.9737], ["O", "1a", 0.2743, 0.3145, 0.593], ["O", "1a", 0.293, 0.3559, 0.2216], ["O", "1a", 0.3096, 0.0343, 0.2795], ["O", "1a", 0.3198, 0.5276, 0.4203], ["O", "1a", 0.3323, 0.5265, 0.9018], ["O", "1a", 0.3862, 0.6044, 0.0928], ["O", "1a", 0.4486, 0.2848, 0.4048], ["O", "1a", 0.4567, 0.2937, 0.7885], ["O", "1a", 0.4763, 0.9263, 0.1482], ["O", "1a", 0.4805, 0.0977, 0.6043], ["O", "1a", 0.4895, 0.5904, 0.7091], ["O", "1a", 0.5197, 0.1104, 0.9624], ["O", "1a", 0.5748, 0.8015, 0.5374], ["O", "1a", 0.651, 0.5063, 0.1972], ["O", "1a", 0.663, 0.502, 0.9809], ["O", "1a", 0.69, 0.6428, 0.4049], ["O", "1a", 0.6877, 0.1816, 0.2803], ["O", "1a", 0.702, 0.1604, 0.7724], ["O", "1a", 0.7574, 0.3284, 0.4715], ["O", "1a", 0.7688, 0.2242, 0.0928], ["O", "1a", 0.7829, 0.8214, 0.0948], ["O", "1a", 0.7698, 0.8494, 0.7226], ["O", "1a", 0.8127, 0.529, 0.7836], ["O", "1a", 0.825, 0.0414, 0.9188], ["O", "1a", 0.8197, 0.0204, 0.4035], ["O", "1a", 0.8832, 0.098, 0.5926], ["O", "1a", 0.9568, 0.7928, 0.9043], ["O", "1a", 0.9577, 0.7945, 0.2856], ["O", "1a", 0.9657, 0.419, 0.6476], ["O", "1a", 0.9758, 0.5903, 0.099]], "relaxed_in": "r²SCAN+U (U = 2.5 eV on Fe)", "starting_structure": "a calculated one from the Materials Project"}, "values": {"electron_mass_mₑ": 0.88, "electron_masses_by_direction_mₑ": {"at 7° from [1−1−1]": 0.66, "at 15° from [110]": 0.99, "at 14° from [1−11]": 1.1}, "electron_density_of_states_mass_mₑ": 0.91, "effective_density_of_conduction_states_at_300_K_per_cm3": 2.2e+19, "distance_to_the_next_conduction_band_of_its_spin_eV": 0.01, "distance_to_the_conduction_bottom_of_the_other_spin_eV": 0.05, "hole_mass_mₑ": 3.5, "hole_masses_by_direction_mₑ": {"at 4° from b": 2.4, "at 9° from the normal to the bc plane": 3.8, "at 10° from the normal to the ab plane": 6.0}, "hole_density_of_states_mass_mₑ": 2.2, "effective_density_of_valence_states_at_300_K_per_cm3": 8.4e+19, "distance_to_the_next_valence_band_of_its_spin_eV": 0.0, "distance_to_the_valence_top_of_the_other_spin_eV": 0.04}, "ground_state": {"method": "r²SCAN+U", "program": "dft", "energy_above_hull_meV_per_atom": 5, "magnetic_order": "ferromagnetic", "kind_of_order_is_decided_in_this_method": false}, "notes_on_the_results": {"notes": ["The remaining notes are on the crystal's structure and ground state.", "The magnetic order is undecided, since the lowest states are too close to rank with confidence. The spins lie 8.9 Å or more apart and hardly couple, so they would be paramagnetic at all but the lowest temperatures.", "The ground state's band edges weren't searched for again with spin–orbit coupling, so its gap with that may be too wide."], "on_the_method": {"known_error": "We have no test on magnets or on bands as narrow as its holes', whose masses depend strongly on the functional and the U, and whose real carriers often hop as small polarons."}}, "run_times": {"this_property": ["r²SCAN+U single point with band energies, 10 runs (65 atoms, 48 k-points, spin-polarised): from 4.7 min (bands at 31 k-points) to 17 min (bands at 160 k-points) on 16 vCPUs (AMD EPYC), summing to 2.0 h.", "BoltzTraP2, band interpolation and Boltzmann transport (65 atoms, 30 bands, 603 irreducible k-points): 33 s on 4 vCPUs (AMD EPYC).", "Together these used 32 vCPU-hours."]}}